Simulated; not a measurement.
{"formula": "RbSrPdF6", "space_group": "Imma", "property": "refractive index and optical absorption", "method": {"name": "r²SCAN by independent particles, moved to HSE06's gap, without excitons, local fields, phonons or spin–orbit coupling", "program": "dft", "known_error": "We have no test on magnets, and in our tests on 54 other crystals with direct gaps over 1.2 eV, it missed the refractive index measured below the gap by 3% on average."}, "notes": ["The onsets share the error of HSE06's gap. In our one test on a magnet of a 4d or 5d metal HSE06's gap was about 2 eV wider than the measured one, and in 44 magnetic insulators of 3d metals it missed by 0.7 eV on average.", "Coordinates of k are in the reciprocal axes of the conventional cell.", "The remaining notes are on the crystal's structure and ground state.", "r²SCAN can choose the wrong magnetic order, or give one to a crystal that really has none."], "caution": "Some of these results are doubtful; see the notes after them.", "structure": {"cell": {"a": 7.824, "b": 7.9, "c": 10.153}, "sites": [["Rb", "4e", 0, 0.25, 0.657], ["Sr", "4c", 0.25, 0.25, 0.25], ["Pd", "4a", 0, 0, 0], ["F", "4e", 0, 0.25, 0.0843], ["F", "4e", 0, 0.25, 0.3807], ["F", "16j", 0.1764, 0.0351, 0.8661]], "relaxed_in": "r²SCAN", "starting_structure": "a calculated one from the Alexandria database"}, "values": {"refractive_index_at_long_wavelengths": 1.6, "electronic_permittivity": 2.56, "refractive_index_at_589_nm": 1.66, "refractive_index_at_589_nm_by_polarisation": {"along a": 1.59, "along b": 1.76, "along c": 1.61}, "birefringence_at_long_wavelengths": 0.079, "birefringence_at_589_nm": 0.168, "abbe_number": 11, "onset_of_direct_absorption_at_1_per_μm_eV": 3.33, "onset_above_band_gap_eV": 0.01, "onset_of_direct_absorption_at_10_per_μm_eV": 3.34, "direct_absorption_at_589_nm_per_μm": 0, "efficiency_of_an_ideal_solar_cell_0.5_μm_thick_by_direct_absorption_percent": 2.0}, "ground_state": {"method": "r²SCAN", "program": "dft", "energy_above_hull_meV_per_atom": 46, "magnetic_order": "antiferromagnetic"}, "notes_on_the_results": {"notes": ["Every transition is moved up by 1.76 eV, which makes the least direct gap 3.33 eV, as in HSE06. That is also its band gap, to within 0.02 eV.", "The transition across r²SCAN's least direct gap, at a point near k = (0.5, 0.5, 0.49), is weak: its Kane energy 2|p|²/m is 0.36 eV, as a mean over polarisations (0.00 along a, 1.1 along b and 0.00 along c). No transition at that point up to 3.0 eV higher has a mean Kane energy of 1 eV. But absorption is strong just above that gap, so the transition across the least direct gap doesn't describe the edge.", "Some polarisation reaches 1 per μm at 3.33 eV, and at 3.41 eV all of them do, a spread of 0.08 eV. By axis, it is first reached at 3.41 eV along a, 3.33 eV along b and 3.36 eV along c.", "Up to 10 eV, the mean ε₂, smoothed by 0.1 eV, has 5 peaks, of which the lowest in energy and the most prominent are 3.1 at 3.5 eV, 1.8 at 6.3 eV, 3.2 at 7.0 eV and 2.2 at 7.7 eV.", "The shift exceeds the gap that it corrects, so the strength of the absorption near the edge is uncertain. Where that absorption is strong, the index is uncertain too, even at long wavelengths. In a magnet one shift for all transitions is crude, and those within an ion's own shell, which colour many such crystals, are missing.", "The remaining notes are on the crystal's structure and ground state.", "Without a U, the gap in r²SCAN of a compound with moments on an open d shell can be several times too narrow."]}, "run_times": {"this_property": ["HSE06 single point with band energies (18 atoms, 3×3×3 k-mesh, bands at 6 k-points, spin-polarised): 62 s on 16 vCPUs (Intel Xeon).", "r²SCAN single point with independent-particle optics (18 atoms, 5×5×5 k-mesh, 162 bands, k·p interpolation between the k-points, spin-polarised): 1.7 min on 16 vCPUs (Intel Xeon).", "r²SCAN single point with independent-particle optics (18 atoms, 5×5×5 k-mesh, 1 k-point for the optics, 48 empty bands, spin-polarised): 42 s on 16 vCPUs (Intel Xeon).", "Together these used 55 vCPU-minutes."]}}